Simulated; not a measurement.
{"formula": "RbAgTiTe3", "space_group": "P2_1/m", "property": "relaxed structure and formation energy", "method": {"name": "r²SCAN+rVV10", "program": "dft"}, "notes": ["A learned potential took the relaxation's first steps, and DFT finished it. No distortion of lower symmetry was looked for, except any that an order of spins or orbitals brings, so the crystal may be unstable against one.", "The values with spin–orbit coupling rest on a further run, with no atom moved. All the others leave it out. The states at the Fermi level that it has with the coupling are averaged over about 0.1 eV.", "The hull is built from a list of measured and predicted phases of these elements, in the same method. Most of those were relaxed by a learned potential and then loosely by DFT, which in a few left the potential's cell as it was.", "In our tests the cohesive energies of 22 transition metals missed by 0.4 eV per atom on average, and a compound carries its elements' errors in proportion.", "A label such as Te1 counts that element's sites, in the structure's order.", "The formation energy is relative to bcc Rb, fcc Ag, ω-Ti (lower in r²SCAN+rVV10 than its usual form) and trigonal Te.", "Our list of phases has no other structure of this formula, so none was compared.", "r²SCAN+rVV10 puts Cu's and Ag's filled d levels too high, so such a compound's gap is typically 0.6 to 1.1 eV too narrow, and can close.", "With spin–orbit coupling a gap in r²SCAN+rVV10 is usually too narrow, so it needn't be nearer the real one than the gap without."], "caution": "Some of these results are doubtful; see the notes after them.", "structure": {"cell": {"a": 8.959, "b": 4.103, "c": 10.648, "beta": 112.21}, "sites": [["Rb", "2e", 0.2458, 0.25, 0.2186], ["Ag", "2e", 0.4318, 0.25, 0.8974], ["Ti", "2e", 0.8018, 0.25, 0.335], ["Te", "2e", 0.3942, 0.25, 0.629], ["Te", "2e", 0.7697, 0.25, 0.0712], ["Te", "2e", 0.9636, 0.25, 0.6225]], "relaxed_in": "r²SCAN+rVV10", "before_relaxation": {"source": "a calculated one, made by putting other elements into a structure from the Materials Project or the Crystallography Open Database and relaxing it with the learned potential PET-OMat", "space_group": "P2_1/m", "cell": {"a": 9.182, "b": 4.128, "c": 10.891, "beta": 113.41}, "sites": [["Rb", "2e", 0.2474, 0.25, 0.2239], ["Ag", "2e", 0.4289, 0.25, 0.8964], ["Ti", "2e", 0.8025, 0.25, 0.3308], ["Te", "2e", 0.3862, 0.25, 0.6308], ["Te", "2e", 0.7665, 0.25, 0.0703], ["Te", "2e", 0.9631, 0.25, 0.6198]]}}, "values": {"formation_energy_eV_per_atom": -0.801, "energy_above_hull_meV_per_atom": 23, "cohesive_energy_eV_per_atom": 3.54, "band_gap_eV": 0.12, "gap_is_direct": false, "least_direct_gap_eV": 0.17, "density_g_per_cm3": 5.72, "volume_Å3_per_atom": 30.19, "magnetic_order": "none", "formation_energy_with_spin_orbit_eV_per_atom": -0.796, "band_gap_with_spin_orbit_eV": 0.0, "states_at_fermi_level_with_spin_orbit_per_eV_per_atom": 0.04, "dimensions_of_bonding": 3, "is_polar": false, "nearest_neighbours_Å": {"Ti–Te": 2.71, "Ag–Te": 2.75, "Rb–Te": 3.6}, "neighbours": {"Rb": "8 Te at 3.60 to 4.06 Å", "Ag": "4 Te (1 at 2.75, 2 at 2.83 and 1 at 2.89 Å), 2 Ag at 2.91 Å and 2 Ti at 3.29 Å [AgTe₄ tetrahedron, angles 93 to 119°]", "Ti": "6 Te (1 at 2.71, 2 at 2.82 and 3 at 2.85 Å) and 2 Ag at 3.29 Å [TiTe₆ octahedron, angles 78 to 108°]", "Te1": "1 Ag at 2.75 Å, 2 Ti at 2.82 Å and 3 Rb (2 at 3.65 and 1 at 4.06 Å)", "Te2": "1 Ti at 2.71 Å, 3 Ag (2 at 2.83 and 1 at 2.89 Å) and 3 Rb (2 at 3.66 and 1 at 3.95 Å)", "Te3": "3 Ti at 2.85 Å and 2 Rb at 3.60 Å"}, "lowest_mixture_of_other_formulas": [{"formula": "Rb2Ag2TiTe4", "space_group": "P4_2/mcm", "share_of_atoms": 0.75, "formation_energy_eV_per_atom": -0.823, "structure_is_by_analogy": true}, {"formula": "TiTe2", "space_group": "P-3m1", "share_of_atoms": 0.25, "formation_energy_eV_per_atom": -0.83, "structure_is_from": "the Materials Project"}], "energy_above_that_mixture_meV_per_atom": 23}, "notes_on_the_results": {"notes": ["With a gap as narrow as this crystal's, r²SCAN+rVV10 can put the wrong valley lowest, as it does in Ge.", "Through its 4 Te, Ag shares edges with 2 Ag and 2 Ti, and corners with 2 Ag (Ag–Te–Ag 93°) and 1 Ti. Through its 6 Te, Ti shares edges with 2 Ag and 4 Ti, and a corner with 1 Ag. That count leaves out Rb.", "No moments survive from a start with parallel spins.", "The band gap is indirect, from Γ to the zone-boundary point k = (0, 0, 0.5). The least direct gap lies at a point near k = (0.03, 0, −0.11). Here k is in the reciprocal axes of the conventional cell.", "With spin–orbit coupling any gap is at most 0.05 eV."], "on_the_method": {"known_error": "On compounds with a large volume per atom in our tests, it missed measured formation enthalpies by 0.06 eV per atom and volumes by 1.7% on average. Its competing phases and elements may have used any of our builds. Put on one zero, their energies agreed within 0.13 meV per atom in nine of ten, but about one magnetic run in fifty ended in another state."}}, "run_times": {"relaxation_and_ground_state": ["The learned potential PET-MAD, first guess at the structure, which DFT may not use (12 atoms): 14 s on 4 vCPUs (AMD EPYC).", "r²SCAN+rVV10 single point, 4 runs (12 atoms): from 9 s (36 k-points, light settings) to 27 s (24 k-points, spin-polarised) on 4 vCPUs (Intel Xeon), summing to 79 s.", "r²SCAN+rVV10 single point, 2 runs (12 atoms): 5 s (120 k-points) and 6 s (144 k-points) on 16 vCPUs (AMD EPYC).", "r²SCAN+rVV10 relaxation (12 atoms, 60 k-points, 6 steps): 17 s on 16 vCPUs (Intel Xeon).", "r²SCAN+rVV10 single point with band energies, 3 runs (12 atoms, 60 k-points): from 8 s (bands at 22 k-points) to 24 s (bands at 118 k-points) on 16 vCPUs, summing to 46 s.", "r²SCAN+rVV10+SOC single point with band energies (12 atoms, 36 k-points, bands at 13 k-points): 9 s on 16 vCPUs (AMD EPYC).", "r²SCAN+rVV10+SOC single point with density of states (12 atoms, 70 k-points, 560-point k-mesh for the density of states): 4.2 min on 16 vCPUs (AMD EPYC).", "Together these used 96 vCPU-minutes."]}}